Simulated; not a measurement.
{"formula": "BiP5", "space_group": "P2_1/m", "property": "phonon spectrum", "method": {"name": "harmonic phonons by finite displacements in r²SCAN", "program": "Our DFT code for the forces and phonopy 4.13 for the interpolation, with our own scripts for the force constants and sums", "known_error": "In our tests of r²SCAN, 11 of 136 crystals with a measured structure had an imaginary mode, and in 7 crystals whose lowest mode was at 20i to 73i cm⁻¹, VASP's lay within 9 cm⁻¹ of it."}, "notes": ["The force constants are from frozen waves at 8 distinct wavevectors, on a superlattice that is at least 10 Å across. The softest waves were calculated again with more k-points.", "The electrons are smeared by 0.15 eV, which weakens any anomaly that comes from the Fermi surface.", "The zone's boundary is listed only where a wave doubles the cell.", "In a metal an imaginary mode can depend on the functional: in our test on a compound without moments, one of about 70i cm⁻¹ in r²SCAN was a real 75 in PBEsol.", "The k-points can move a metal's low modes far: in our tests a denser mesh raised one by half in one metal, and made a large imaginary one real in another.", "The dispersion's lines are in the reciprocal axes of the conventional cell, and run from Γ up to the wave that doubles the primitive cell. A point with * is interpolated, which is least sure for the lowest branches, and can make a real mode imaginary.", "A negative frequency is an imaginary one.", "Wavevectors q are in the reciprocal axes of the conventional cell.", "The vibrations are calculated without spin–orbit coupling, which can shift them with such heavy atoms."], "caution": "Some of these results are doubtful; see the notes after them.", "values": {"has_imaginary_modes": true, "most_imaginary_frequency_cm-1": -42, "most_imaginary_at": "Γ", "highest_frequency_cm-1": 471, "optical_frequencies_at_gamma_cm-1": [-42, 31, 52, 75, 87, 100, 105, 126, 131, 163, 172, 191, 200, 205, 210, 230, 254, 259, 259, 277, 279, 385, 413, 415, 417, 435, 442, 443, 444, 445, 458, 462, 471], "frequencies_at_zone_boundary_cm-1": {"q = (1/2, 0, 1/2)": [-18, 31, 44, 48, 54, 65, 74, 94, 105, 115, 125, 137, 172, 183, 194, 205, 208, 222, 229, 247, 266, 266, 269, 275, 393, 406, 411, 425, 432, 435, 442, 445, 449, 454, 456, 461], "q = (1/2, 0, 0)": [-14, 27, 46, 52, 59, 70, 78, 84, 107, 114, 126, 133, 138, 183, 190, 193, 206, 221, 231, 254, 261, 262, 278, 290, 386, 403, 417, 418, 438, 438, 442, 449, 453, 458, 461, 471], "q = (0, 0, 1/2)": [5, 33, 40, 64, 68, 72, 100, 102, 105, 121, 131, 131, 173, 184, 192, 201, 203, 221, 235, 238, 257, 261, 263, 274, 398, 408, 411, 418, 435, 439, 444, 446, 448, 456, 459, 468], "q = (1/2, 1/2, 1/2)": [32, 32, 44, 44, 56, 56, 98, 98, 111, 111, 156, 156, 166, 166, 194, 194, 211, 211, 240, 240, 264, 264, 272, 272, 403, 403, 416, 416, 440, 440, 446, 446, 446, 446, 456, 456], "q = (1/2, 1/2, 0)": [33, 33, 44, 44, 70, 70, 81, 81, 112, 112, 146, 146, 172, 172, 185, 185, 206, 206, 240, 240, 264, 264, 282, 282, 395, 395, 420, 420, 440, 440, 449, 449, 453, 453, 462, 462], "q = (0, 1/2, 0)": [34, 34, 37, 37, 69, 69, 86, 86, 109, 109, 151, 151, 162, 162, 179, 179, 213, 213, 243, 243, 260, 260, 277, 277, 399, 399, 419, 419, 440, 440, 447, 447, 451, 451, 462, 462], "q = (0, 1/2, 1/2)": [37, 37, 50, 50, 66, 66, 100, 100, 116, 116, 159, 159, 169, 169, 199, 199, 218, 218, 239, 239, 244, 244, 272, 272, 406, 406, 414, 414, 442, 442, 445, 445, 453, 453, 458, 458]}, "dispersion_cm-1": {"(ζ, 0, 0)": {"ζ = 0": [-42, 0, 0, 0, 31, 52, 75, 87, 99, 105, 126, 131, 163, 172, 191, 200, 205, 210, 230, 254, 259, 259, 277, 279, 385, 413, 415, 417, 435, 442, 443, 444, 445, 458, 462, 471], "ζ = 1/4*": [-29, 29, 37, 53, 55, 63, 76, 78, 100, 114, 128, 130, 149, 179, 181, 195, 206, 216, 230, 248, 263, 266, 276, 285, 385, 409, 415, 418, 437, 441, 444, 446, 448, 458, 462, 471], "ζ = 1/2": [-14, 27, 46, 52, 59, 70, 78, 84, 107, 114, 126, 133, 138, 183, 190, 193, 206, 221, 231, 254, 261, 262, 278, 290, 386, 403, 417, 418, 438, 438, 442, 449, 453, 458, 461, 471]}, "(0, ζ, 0)": {"ζ = 0": [-42, 0, 0, 0, 31, 52, 75, 87, 99, 105, 126, 131, 163, 172, 191, 200, 205, 210, 230, 254, 259, 259, 277, 279, 385, 413, 415, 417, 435, 442, 443, 444, 445, 458, 462, 471], "ζ = 1/4*": [20, 24, 32, 35, 52, 72, 76, 83, 98, 106, 124, 142, 162, 177, 188, 192, 201, 223, 225, 253, 260, 260, 277, 278, 389, 409, 417, 418, 437, 443, 444, 445, 446, 457, 462, 467], "ζ = 1/2": [34, 34, 37, 37, 69, 69, 86, 86, 109, 109, 151, 151, 162, 162, 179, 179, 213, 213, 243, 243, 260, 260, 277, 277, 399, 399, 419, 419, 440, 440, 447, 447, 451, 451, 462, 462]}, "(0, 0, ζ)": {"ζ = 0": [-42, 0, 0, 0, 31, 52, 75, 87, 99, 105, 126, 131, 163, 172, 191, 200, 205, 210, 230, 254, 259, 259, 277, 279, 385, 413, 415, 417, 435, 442, 443, 444, 445, 458, 462, 471], "ζ = 1/4*": [-21, 26, 32, 50, 56, 60, 79, 95, 108, 116, 127, 131, 169, 181, 187, 190, 205, 222, 227, 255, 255, 259, 271, 275, 391, 412, 413, 419, 436, 440, 442, 444, 447, 457, 461, 469], "ζ = 1/2": [5, 33, 40, 64, 68, 72, 100, 102, 105, 121, 131, 131, 173, 184, 192, 201, 203, 221, 235, 238, 257, 261, 263, 274, 398, 408, 411, 418, 435, 439, 444, 446, 448, 456, 459, 468]}}, "density_of_states": {"bin_width_cm-1": 25, "percent_of_modes": [1, 7, 7, 5, 7, 4, 4, 7, 6, 5, 8, 3, 0, 0, 0, 3, 9, 13, 9], "percent_imaginary": 1.2}, "mean_frequency_cm-1": null, "zero_point_energy_meV_per_atom": null, "vibrational_entropy_J_per_K_mol_atoms": null, "isochoric_heat_capacity_J_per_K_mol_atoms": null}, "structure": {"cell": {"a": 5.068, "b": 9.592, "c": 5.591, "beta": 101.73}, "sites": [["Bi", "2e", 0.0215, 0.25, 0.4153], ["P", "2e", 0.3221, 0.25, 0.8982], ["P", "4f", 0.2961, 0.5193, 0.4002], ["P", "4f", 0.37, 0.585, 0.0455]], "relaxed_in": "r²SCAN", "starting_structure": "a calculated one from the Open Quantum Materials Database"}, "ground_state": {"method": "r²SCAN", "program": "our DFT code", "energy_above_hull_meV_per_atom": 55, "magnetic_order": "none"}, "notes_on_the_results": {"notes": ["There are imaginary modes at 3 of the 8 wavevectors that were calculated. The lowest calculated mode is 42i cm⁻¹ at Γ. It has 64% of its kinetic energy on P and 36% on Bi, and moves the atoms mostly along b. P moves furthest. So the crystal, as calculated, would distort at 0 K, unless zero-point motion prevents it. Heat can make such a structure stable, which harmonic phonons can't show.", "The sums over the modes don't count as values, since they need every mode to be real. With every imaginary mode, which is 1.2% of all, taken as a real one of the same size, the sums over the zone give a mean frequency of 247 cm⁻¹, a zero-point energy of 45.9 meV per atom, and at 298 K an entropy of 29.3 and a heat capacity of 21.5 J/(K·mol of atoms). The lowest gap in the spectrum runs from 290 to 385 cm⁻¹.", "It's calculated as a metal, without LO–TO splitting, so if the real crystal has a gap, the top of each band of modes may be too low.", "The remaining notes are on the crystal's structure and ground state.", "The ground state's bands, in r²SCAN, touch or overlap only slightly, and that functional can close a real gap.", "Spin–orbit coupling takes the ground state's density of states at the Fermi level from 0.03 to 0.08 per eV per atom. The coupling's change in the states at the Fermi level is only rough, above all near a band's edge, since its tetrahedra aren't corrected for the bands' curvature."]}, "run_times": {"this_property": ["Our DFT code, r²SCAN single point, 138 runs: from 11 s (12 atoms, 256 k-points) to 75 s (24 atoms, 240 k-points) on 16 vCPUs, summing to 78 min.", "phonopy, phonon spectrum and thermal properties from given force constants (12 atoms): 2 s on 4 vCPUs (AMD EPYC).", "phonopy, phonon density of states from given force constants (12 atoms): 2 s on 4 vCPUs (AMD EPYC).", "phonopy, phonon dispersion from given force constants (12 atoms): 2 s on 4 vCPUs (AMD EPYC).", "Together these used 21 vCPU-hours."]}}